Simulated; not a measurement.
{"subject": "A step of wet etching: the Ga–P bond of Ga(OH)₂(H₂O)–PH₂, attacked in water by H₃O⁺ (hydrolysis), with 4 further water molecules", "context": "The cluster is a free molecule that stands for one site of GaP, with no lattice to hold it. A metal starts with at most four neighbours here, fewer than it has in many solids, and so may react far more easily than its film. Its levels include its uptake of water, which is taken to be fast, so they aren't like for like with a nonmetal's. It can take up only the case's own few waters, which it shares with any second metal, so it may still have too few. The etchant is met in acid baths. Clusters and etchants are crossed systematically, so this needn't be a workable etch, and one step's rate isn't a film's etch rate.", "cluster_smiles": "[OH][Ga:1]([OH])(<-[OH2])[PH2:2]", "etchant_smiles": "[OH3+:3]", "numbered_atoms": "1 is the centre, 2 leaves it, and 3 or an atom like it attacks. Protons on N, O, S and halogens are free to move, so the names are of the starting forms.", "total_charge": 1, "method": {"search": "A learned potential (OrbMol-v2), with a correction for the solvent that we fitted to DFT, searched at random for the complexes, intermediates and saddles, with protons passing directly or by way of the other molecules. It kept only paths on which the named etchant breaks the named bond, though a water may bind the centre too, and which leave the cluster's other bonds whole. So an attack by another of the molecules, on another bond or on a capping group may be faster. Most of that search ran on a quicker network that we taught to copy the potential, which then refined the lowest. A second search tried more of the waters on each metal, and other ways of sharing them and their protons, at the minima and saddles of the likelier paths, and a third did so again at those that then seemed to decide the barrier. DFT converged those that seemed clearly lower, and ωB97M-V chose among them. B3LYP-D4 binds each of a metal's ligands about 10 kJ/mol more weakly than ωB97M-V. That, and its liking for H₃O⁺, were then allowed for in choosing those forms, the paths and the side wells. All structures are closed shells, so no path by way of radicals, or of the solid's own electrons and holes, was searched.", "structures_and_vibrations": "B3LYP-D4 in PySCF, in a C-PCM continuum of water with SMD's radii (but at least 2 Å for metals), then converged the lowest candidates, followed each saddle downhill to both its ends by relaxations in short steps, and gave the vibrations, by differences of its forces. Its basis is def2-SVP on H to F, and def2-TZVP on heavier atoms without the main groups' f functions, with diffuse functions on N, chalcogens and halogens. Every structure, vibration and energy here is from DFT or beyond. ", "energies": "Final energies are single points by PySCF, in the def2-TZVPD basis with density fitting, in SMD's continuum of water at 25 °C, with SMD18's radii for Br and I and at least 2 Å for each metal. Elements past Kr have def2's scalar-relativistic core potentials, and there is no other relativity, no spin–orbit coupling and no counterpoise correction. The second continuum is C-PCM, with 1.2 times the van der Waals radii (1.32 Å for H, and at least 2.4 Å for metals) and no surface tensions. The values in a vacuum are on the same structures. There most ions with two or more negative charges don't bind their last electrons, which only the basis holds in. CCSD(T) is a composite estimate of its basis limit in a vacuum, with ωB97M-V's solvation energy added: Hartree–Fock in quadruple zeta, MP2's correlation extrapolated from triple and quadruple zeta (both by PySCF), and Psi4's DLPNO-CCSD(T) less its local MP2 in triple zeta, with its normal cut-offs, but for a tight one on pairs and looser ones on triples. The bases are jun-cc-pV(n+d)Z for H, B to F and Al to Cl, cc-pwCVnZ for the d block, and aug-cc-pwCVnZ less its highest diffuse shell for the heavier p block, with core potentials from Cu on. The d block's outer cores and the heavier p block's d shells are correlated, and other cores are frozen. On 14 small reactions of ours, the local approximation was 0.014 eV (0.6% of their mean size) from canonical CCSD(T) on average, and at most 0.04 eV (3%), and bound every complex a little too weakly.", "charges_and_bond_orders": "Charges, Wiberg's bond orders (both in intrinsic atomic orbitals) and frontier levels are ωB97M-V's in SMD. Atoms are numbered by their lines in that point's own structure, and angles are in degrees.", "free_energies": "A free energy adds to each method's energy the zero-point and thermal terms of a rigid rotor and harmonic oscillator, with Grimme's free-rotor entropy for soft modes, at 1 mol/L. Each state is the lowest arrangement that was found for it, with no symmetry number or entropy of conformers, so values are for one bond. Changes of conformer and of hydrogen bonds, the moves of protons away from an intermediate's centre or within the reactants' and products' complexes, and a metal's uptake of water are all taken to be fast.", "barriers_and_rates": "The barrier is the largest rise in free energy along the path, from the separate reactants, their complex, or any intermediate that is reached before that rise's top. B3LYP-D4, with estimated thermal terms, judges which minima off the path are so reached. But where such a minimum seemed deep enough to raise the barrier, and its way in lay within about 30 kJ/mol of that top, ωB97M-V at 25 °C settles it for all methods. Every method's barrier is along the path that is lowest by ωB97M-V, which needn't be its own lowest. Rates are Eyring's, with no tunnelling or recrossing. The continuum is that of pure water at 25 °C at every temperature, which is a rough stand-in for a hot or concentrated bath, and its own entropy is counted in the energy. Bringing molecules together costs a gas's entropy here, so a barrier from the separate reactants probably grows too fast with temperature, by roughly 15 kJ/mol in 100 K, and these rates give no reliable activation energy."}, "known_errors": "These calculations missed their check against measurements, in every method. On 31 measured rates of molecules in water, ωB97M-V's barriers are 13 kJ/mol (17%) off on average, which is over a hundredfold in rate. It orders 49 of 53 clearly different pairs of molecules' rates rightly, but its differences are about as far off as the measured ones are large. Against 19 etch rates of Si, Ge and their compounds, each taken as one site's barrier, it's 27 kJ/mol (30%) off, and orders only 16 of 21 clear pairs rightly, so it doesn't predict selectivities. Its 22 activation energies are 30 kJ/mol (51%) too low on average. No molecule tested an oxidation, fluoride's attack on Si, or any bond of Si or Ge but Si–O, and nothing tested HfO₂, ZrO₂, a low-k film or any III–V compound but AlN. For metals, ωB97M-V's barriers are 15 kJ/mol (29%) too low on average for eight exchanges on dissolved Al and Ga. Against nine etch rates of metals' oxides they are 44 (54%) too low, and order only 8 of 14 clear pairs rightly. Water's own path also runs in such a bath, so a barrier above water's doesn't mean that this etchant slows the step. In our own tests, three new searches in place of the one, with an earlier and less thorough way of following them up, moved 102 barriers by 4 kJ/mol (6%) on average, 13 of them by over 10, and by at most 26. Converging and vibrating the structures again in a triple-zeta basis on every atom moved 21 smaller cases' barriers by 1.2 kJ/mol (1.4%) on average, and by at most 4. The forces leave out the grid's response. Adding it, on a finer grid, moved 34 structures' free energies by 0.3 kJ/mol on average (0.4% of a typical barrier), and by at most 3.", "separate_reactants": {"about": "The zero of every level is the cluster alone at 1 mol/L, and the etchant together with its waters at 1 mol/L, each in the continuum. Its metal has taken up no more water there, so the other levels include any that it then binds.", "cluster": {"centre": "Ga2", "centre's_charge": 1.12, "centre's_neighbours": [{"atoms": "Ga2–P5", "group": "PH₂, which leaves", "length_ang": 2.334, "bond_order": 0.93, "charge": -0.23}, {"atoms": "Ga2–O1", "group": "OH", "length_ang": 1.851, "bond_order": 0.69, "charge": -0.94, "hydrogen_bonds_accepted": 0, "angle_from_the_leaving_atom": 122}, {"atoms": "Ga2–O3", "group": "OH", "length_ang": 1.849, "bond_order": 0.69, "charge": -0.94, "hydrogen_bonds_accepted": 0, "angle_from_the_leaving_atom": 123}, {"atoms": "Ga2–O4", "group": "OH₂", "length_ang": 2.085, "bond_order": 0.33, "charge": -0.68, "hydrogen_bonds_accepted": 0, "angle_from_the_leaving_atom": 106}], "highest_filled_eV": -9.185, "lowest_empty_eV": 0.52}, "etchant_with_its_waters": {"molecules": "H₃O⁺ + 4 H₂O", "highest_filled_eV": -11.973}}, "mechanism": "hydrolysis, in which the metal's uptake of water isn't counted as a step of its own", "lowest_path_found": [{"point": "the reactants' complex", "molecules": "GaH₇PO₃⁺ + 5 H₂O", "free_energy_at_25_C_kJ_per_mol": {"ωB97M-V": -23.5, "PBE0-D3(BJ)": -29.1, "r²SCAN-D4": -29.2, "LC-ωPBE-D3(BJ)": -20.0, "ωB97M-V in C-PCM": -30.7}, "energy_without_thermal_terms_by_ωB97M-V_kJ_per_mol": -96.1, "centre": "Ga2", "centre's_charge": 1.13, "centre's_neighbours": [{"atoms": "Ga2–P5", "group": "PH₂, which leaves", "length_ang": 2.32, "bond_order": 0.99, "charge": -0.18}, {"atoms": "Ga2–O1", "group": "OH₂", "length_ang": 1.969, "bond_order": 0.45, "charge": -0.72, "hydrogen_bonds_accepted": 0, "angle_from_the_leaving_atom": 110}, {"atoms": "Ga2–O3", "group": "OH", "length_ang": 1.852, "bond_order": 0.67, "charge": -0.87, "hydrogen_bonds_accepted": 1, "angle_from_the_leaving_atom": 127}, {"atoms": "Ga2–O4", "group": "OH₂", "length_ang": 1.958, "bond_order": 0.46, "charge": -0.71, "hydrogen_bonds_accepted": 0, "angle_from_the_leaving_atom": 112}]}, {"point": "saddle 1", "what": "Between the two ends of its descents, H21 moves from O7 to P5.", "unstable_mode_per_cm": "1110i", "that_mode_mostly_changes": ["O7–H21", "P5–H21"], "free_energy_at_25_C_kJ_per_mol": {"ωB97M-V": 47.0, "PBE0-D3(BJ)": 27.9, "r²SCAN-D4": 24.9, "LC-ωPBE-D3(BJ)": 34.5, "ωB97M-V in C-PCM": 37.0}, "energy_without_thermal_terms_by_ωB97M-V_kJ_per_mol": -16.1, "centre": "Ga2", "centre's_charge": 1.19, "centre's_neighbours": [{"atoms": "Ga2–P5", "group": "PH₃, which leaves", "length_ang": 2.353, "bond_order": 0.79, "charge": 0.03}, {"atoms": "Ga2–O1", "group": "OH", "length_ang": 1.859, "bond_order": 0.65, "charge": -0.89, "hydrogen_bonds_accepted": 1, "angle_from_the_leaving_atom": 106}, {"atoms": "Ga2–O3", "group": "OH", "length_ang": 1.838, "bond_order": 0.72, "charge": -0.92, "hydrogen_bonds_accepted": 0, "angle_from_the_leaving_atom": 123}, {"atoms": "Ga2–O4", "group": "OH₂", "length_ang": 1.962, "bond_order": 0.44, "charge": -0.72, "hydrogen_bonds_accepted": 0, "angle_from_the_leaving_atom": 105}], "other_changing_bonds": [{"atoms": "P5–H21", "length_ang": 1.64, "bond_order": 0.6}, {"atoms": "O7–H21", "length_ang": 1.312, "bond_order": 0.33}]}, {"point": "intermediate 1", "what": "an intermediate with the bond whole, and no new group other than water on the metal", "molecules": "GaH₉PO₄⁺ + 4 H₂O", "free_energy_at_25_C_kJ_per_mol": {"ωB97M-V": -6.2, "PBE0-D3(BJ)": -3.8, "r²SCAN-D4": -13.4, "LC-ωPBE-D3(BJ)": -9.2, "ωB97M-V in C-PCM": -15.4}, "energy_without_thermal_terms_by_ωB97M-V_kJ_per_mol": -74.1, "centre": "Ga2", "centre's_charge": 1.23, "centre's_neighbours": [{"atoms": "Ga2–P5", "group": "PH₃, which leaves", "length_ang": 2.612, "bond_order": 0.5, "charge": 0.25}, {"atoms": "Ga2–O1", "group": "OH₂", "length_ang": 1.957, "bond_order": 0.45, "charge": -0.72, "hydrogen_bonds_accepted": 0, "angle_from_the_leaving_atom": 86}, {"atoms": "Ga2–O3", "group": "OH", "length_ang": 1.843, "bond_order": 0.71, "charge": -0.93, "hydrogen_bonds_accepted": 0, "angle_from_the_leaving_atom": 86}, {"atoms": "Ga2–O4", "group": "OH₂", "length_ang": 2.07, "bond_order": 0.35, "charge": -0.69, "hydrogen_bonds_accepted": 0, "angle_from_the_leaving_atom": 176}, {"atoms": "Ga2–O8", "group": "OH", "length_ang": 1.86, "bond_order": 0.64, "charge": -0.88, "hydrogen_bonds_accepted": 1, "angle_from_the_leaving_atom": 95}]}, {"point": "saddle 2", "what": "Between the two ends of its descents, Ga2–P5 breaks.", "unstable_mode_per_cm": "52i", "that_mode_mostly_changes": ["Ga2–P5"], "free_energy_at_25_C_kJ_per_mol": {"ωB97M-V": -10.4, "PBE0-D3(BJ)": -3.0, "r²SCAN-D4": -10.7, "LC-ωPBE-D3(BJ)": -8.4, "ωB97M-V in C-PCM": -20.1}, "energy_without_thermal_terms_by_ωB97M-V_kJ_per_mol": -66.7, "note": "By ωB97M-V, with the thermal terms, it lies under a neighbouring minimum, and so is no barrier from that side.", "centre": "Ga2", "centre's_charge": 1.31, "centre's_neighbours": [{"atoms": "Ga2–P5", "group": "PH₃, which leaves", "length_ang": 3.056, "bond_order": 0.25, "charge": 0.14}, {"atoms": "Ga2–O1", "group": "OH", "length_ang": 1.838, "bond_order": 0.67, "charge": -0.89, "hydrogen_bonds_accepted": 1, "angle_from_the_leaving_atom": 81}, {"atoms": "Ga2–O3", "group": "OH", "length_ang": 1.82, "bond_order": 0.74, "charge": -0.91, "hydrogen_bonds_accepted": 0, "angle_from_the_leaving_atom": 87}, {"atoms": "Ga2–O4", "group": "OH₂", "length_ang": 1.936, "bond_order": 0.45, "charge": -0.72, "hydrogen_bonds_accepted": 0, "angle_from_the_leaving_atom": 82}, {"atoms": "Ga2–O9", "group": "OH₂", "length_ang": 1.988, "bond_order": 0.42, "charge": -0.71, "hydrogen_bonds_accepted": 0, "angle_from_the_leaving_atom": 177}]}, {"point": "the products' complex", "molecules": "GaH₆O₄⁺ + H₃P + 4 H₂O", "free_energy_at_25_C_kJ_per_mol": {"ωB97M-V": -20.6, "PBE0-D3(BJ)": -20.3, "r²SCAN-D4": -24.1, "LC-ωPBE-D3(BJ)": -24.5, "ωB97M-V in C-PCM": -25.1}, "energy_without_thermal_terms_by_ωB97M-V_kJ_per_mol": -71.2, "centre": "Ga2", "centre's_charge": 1.43, "centre's_neighbours": [{"atoms": "Ga2–P5", "group": "PH₃, which leaves", "length_ang": 4.347, "bond_order": 0, "charge": 0.07}, {"atoms": "Ga2–O1", "group": "OH", "length_ang": 1.818, "bond_order": 0.75, "charge": -0.92, "hydrogen_bonds_accepted": 0}, {"atoms": "Ga2–O3", "group": "OH", "length_ang": 1.832, "bond_order": 0.69, "charge": -0.88, "hydrogen_bonds_accepted": 1}, {"atoms": "Ga2–O4", "group": "OH₂", "length_ang": 1.929, "bond_order": 0.46, "charge": -0.7, "hydrogen_bonds_accepted": 0}, {"atoms": "Ga2–O6", "group": "OH₂", "length_ang": 1.913, "bond_order": 0.48, "charge": -0.72, "hydrogen_bonds_accepted": 0}], "imaginary_modes_counted_as_real_per_cm": ["18i"]}], "barrier": {"at_25_C_kJ_per_mol": {"ωB97M-V": 70.5, "PBE0-D3(BJ)": 57.0, "r²SCAN-D4": 54.1, "LC-ωPBE-D3(BJ)": 54.5, "ωB97M-V in C-PCM": 67.7}, "range_over_the_methods_kJ_per_mol": 16.4, "that_range_as_percent_of_ωB97M-V's_barrier": 23, "by_ωB97M-V_it_runs": "from the reactants' complex to saddle 1", "its_parts_by_ωB97M-V_kJ_per_mol": {"energy_in_a_vacuum": 99.0, "the_continuum": -19.0, "zero_point_energy": -12.3, "thermal_enthalpy": -2.3, "minus_T_times_entropy": 5.1}, "the_same_rise_by_the_structures'_B3LYP-D4_kJ_per_mol": 60.4}, "rates": [{"celsius": 25, "barrier_by_ωB97M-V_kJ_per_mol": 70.5, "log10_of_the_rate_per_second_with_1_mol_per_L_of_etchant": {"ωB97M-V": 0.4, "PBE0-D3(BJ)": 2.8, "r²SCAN-D4": 3.3, "LC-ωPBE-D3(BJ)": 3.2, "ωB97M-V in C-PCM": 0.9}}, {"celsius": 80, "barrier_by_ωB97M-V_kJ_per_mol": 71.2, "log10_of_the_rate_per_second_with_1_mol_per_L_of_etchant": {"ωB97M-V": 2.3, "PBE0-D3(BJ)": 4.3, "r²SCAN-D4": 4.8, "LC-ωPBE-D3(BJ)": 4.7, "ωB97M-V in C-PCM": 2.8}}, {"celsius": 160, "barrier_by_ωB97M-V_kJ_per_mol": 76.6, "log10_of_the_rate_per_second_with_1_mol_per_L_of_etchant": {"ωB97M-V": 3.7, "PBE0-D3(BJ)": 5.9, "r²SCAN-D4": 6.2, "LC-ωPBE-D3(BJ)": 5.2, "ωB97M-V in C-PCM": 4.6}}], "net_reaction": {"about": "That bond's reaction with the neutral reagent, between separate molecules in the continuum with no explicit water, each at 1 mol/L but for water, which is pure. Against eight measured equilibria, ωB97M-V's net reactions are 28 kJ/mol (109%) too favourable for the four in which HF replaces a borate's OH, and 6 (47%) off on average for the rest.", "smiles": "O + [OH][Ga]([OH])(<-[OH2])[PH2] >> P + [OH][Ga]([OH])([OH])<-[OH2]", "free_energy_at_25_C_kJ_per_mol": {"ωB97M-V": -19.5, "PBE0-D3(BJ)": -9.1, "r²SCAN-D4": -17.5, "LC-ωPBE-D3(BJ)": -17.4, "CCSD(T)": -17.9, "ωB97M-V in C-PCM": -21.0}, "energy_without_thermal_terms_by_ωB97M-V_kJ_per_mol": -0.2}, "starts_in_the_search": 10954, "series": ["Ga(OH)₂(H₂O) bound to an element of group V, in which what changes is the group that leaves", "M(OH)₂(H₂O)–PH₂, in which what changes is the element M", "Ga(OH)₂(H₂O)–PH₂ with each etchant"], "structures_ang": {"the separate cluster": ["O -1.151 -0.376 1.801", "Ga -0.416 0.372 0.276", "O -0.012 2.095 0.812", "O 1.518 -0.405 0.326", "P -1.247 -0.120 -1.848", "H -1.547 -1.241 1.620", "H 0.282 2.644 0.070", "H 1.588 -1.322 0.006", "H 1.930 -0.399 1.209", "H -0.044 0.250 -2.509", "H -0.902 -1.498 -1.764"], "the reactants' complex": ["O -1.086 1.013 0.144", "Ga 0.090 0.389 1.595", "O -0.355 -1.392 1.848", "O 1.730 0.140 0.556", "P 0.308 2.033 3.217", "O -2.933 -0.663 -0.647", "O 2.345 2.401 -0.620", "O -0.980 -2.547 -0.451", "O 1.096 -1.253 -1.607", "O 0.291 1.324 -2.109", "H -0.605 1.212 -0.714", "H -0.967 -1.520 2.588", "H 2.076 1.007 0.173", "H 3.205 2.440 -1.068", "H 0.750 1.121 4.215", "H -1.062 1.945 3.590", "H -2.376 -1.479 -0.638", "H -3.642 -0.825 -0.005", "H 1.584 -0.457 -0.239", "H 1.687 2.213 -1.328", "H -1.840 0.385 -0.105", "H -1.056 -3.511 -0.399", "H -0.756 -2.225 0.471", "H 0.359 -1.843 -1.298", "H 1.736 -1.821 -2.062", "H 0.574 0.382 -2.173", "H -0.172 1.533 -2.935"], "saddle 1": ["O 1.136 -2.433 0.134", "Ga 0.789 -1.246 1.522", "O 1.788 -1.469 3.048", "O 1.490 0.479 0.903", "P -1.549 -0.982 1.564", "O -0.019 -1.516 -2.077", "O -2.188 -0.177 -1.188", "O -0.138 2.433 1.517", "O -0.970 2.239 -1.104", "O 1.290 0.821 -1.722", "H 2.077 -2.648 0.048", "H 1.424 -2.164 3.616", "H 1.510 0.573 -0.096", "H 0.932 1.261 1.221", "H -2.125 -2.182 2.023", "H -1.882 -0.083 2.593", "H -1.855 0.762 -1.208", "H 0.423 -1.960 -1.294", "H 0.005 -2.145 -2.813", "H -1.460 -0.709 -1.616", "H -2.042 -0.522 0.070", "H -0.518 2.523 0.610", "H 0.271 3.290 1.712", "H -1.234 2.977 -1.675", "H -0.113 1.902 -1.463", "H 2.061 1.005 -2.280", "H 0.897 -0.030 -2.046"], "intermediate 1": ["O -0.181 -1.320 -0.238", "Ga 0.169 -0.418 1.463", "O 0.833 -1.453 2.836", "O 2.059 0.126 0.816", "P -2.195 -1.258 2.192", "O -0.594 2.174 -1.055", "O -2.062 -0.068 -1.547", "O -0.282 1.386 1.466", "O 1.762 -1.364 -2.012", "O 1.927 1.338 -1.548", "H -0.942 -0.903 -0.762", "H 1.791 -1.350 2.937", "H 2.664 -0.626 0.705", "H 2.079 0.627 -0.051", "H -2.355 -2.656 2.269", "H -2.647 -0.881 3.471", "H -1.636 0.824 -1.509", "H -0.518 1.977 -0.075", "H 1.035 1.769 -1.491", "H -2.106 -0.297 -2.488", "H -3.320 -0.916 1.415", "H -1.084 1.574 1.975", "H -0.890 3.094 -1.130", "H 1.903 -0.392 -2.069", "H 0.590 -1.382 -0.888", "H 2.559 2.029 -1.796", "H 1.439 -1.633 -2.886"], "saddle 2": ["O 1.439 0.191 1.852", "Ga 1.086 0.223 0.048", "O 2.109 0.476 -1.435", "O -0.782 0.700 -0.133", "P 1.342 3.227 0.545", "O -2.186 -0.820 1.429", "O 0.053 -2.061 2.409", "O -0.831 -2.292 -2.116", "O 0.842 -1.735 -0.192", "O -1.597 0.329 -2.640", "H 2.340 0.475 2.068", "H 2.336 1.409 -1.559", "H -1.124 0.609 -1.069", "H -1.381 0.139 0.471", "H 1.210 4.337 -0.326", "H 2.464 3.711 1.261", "H -1.485 -1.326 1.907", "H -2.672 -0.336 2.115", "H 0.361 3.634 1.481", "H 0.664 -1.289 2.509", "H 0.252 -2.681 3.126", "H -0.418 -2.711 -2.887", "H -1.132 -1.407 -2.426", "H 0.514 -2.142 0.645", "H 0.206 -1.994 -0.936", "H -1.082 0.820 -3.301", "H -2.527 0.516 -2.845"], "the products' complex": ["O -2.673 0.180 1.531", "Ga -0.883 0.413 1.316", "O 0.254 1.025 2.615", "O -0.282 -1.332 0.756", "P -1.600 -2.139 -2.129", "O -0.525 1.588 -0.150", "O 2.742 0.828 1.641", "O 1.967 1.677 -0.824", "O 2.261 -1.661 0.704", "O -2.203 1.427 -2.153", "H -3.105 0.970 1.891", "H 2.599 -0.817 1.099", "H 0.734 -1.488 0.732", "H -0.658 -1.640 -0.108", "H -1.611 -3.436 -2.699", "H -2.975 -1.866 -2.333", "H -1.144 1.507 -0.943", "H -1.133 -1.463 -3.284", "H 0.113 0.586 3.468", "H 1.879 0.954 2.124", "H 3.443 1.182 2.207", "H 2.203 0.986 -1.463", "H 2.386 1.398 0.029", "H 0.442 1.619 -0.475", "H 2.557 -2.368 1.298", "H -2.961 0.870 -1.910", "H -1.826 0.999 -2.939"]}, "run_times": ["search by a learned potential (OrbMol-v2) plus a model of solvation (27 atoms): 823 s on 32 vCPUs (AMD EPYC).", "convergence of saddles, with the descents to their ends, by B3LYP-D4 in C-PCM water, in PySCF, 2 runs (27 atoms): 785 to 1,508 s each on 8 vCPUs (AMD EPYC).", "relaxation of the lowest candidates by B3LYP-D4 in C-PCM water, in PySCF, 4 runs (27 atoms): 345 to 455 s each on 8 vCPUs (AMD EPYC).", "search by a learned potential (OrbMol-v2) plus a model of solvation, 5 runs (11 to 27 atoms): 83 to 911 s each on 16 vCPUs (AMD EPYC, Intel Xeon).", "vibrations by B3LYP-D4 in C-PCM water, in PySCF, 6 runs (27 atoms): 766 to 1,206 s each on 16 vCPUs (AMD EPYC).", "def2-TZVPD single points in PySCF, in four functionals in SMD water, and in ωB97M-V also in C-PCM and a vacuum, 11 runs (3 to 27 atoms): 18 to 1,132 s each on 4 vCPUs (AMD EPYC, Intel Xeon).", "relaxation of the lowest candidates by B3LYP-D4 in C-PCM water, in PySCF, 5 runs (3 to 16 atoms): 14 to 141 s each on 4 vCPUs (AMD EPYC).", "vibrations by B3LYP-D4 in C-PCM water, in PySCF, 5 runs (3 to 16 atoms): 7 to 362 s each on 4 vCPUs (AMD EPYC).", "search by a learned potential (OrbMol-v2) plus a model of solvation, 3 runs (3 to 10 atoms): 10 to 220 s each on 4 vCPUs (AMD EPYC)."]}